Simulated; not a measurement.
{"formula": "Sc8PdZn2", "space_group": "C2/m", "property": "orbital make-up of the electronic states", "method": {"name": "r²SCAN, with Löwdin's projections of the states", "program": "our DFT code", "known_error": "In our tests on 61 crystals, our DFT code and VASP agreed within 0.05 eV on a centre and 1 point on a share nine times in ten, but another choice of orbitals often changes a share by 10 to 60% of itself, and typically moves a centre by 0.1 eV, or by 0.3 for an early metal's d and 0.7 for a metal's p."}, "notes": ["Our DFT code projects the states on free atoms' orbitals, made orthogonal by Löwdin's method, and our own script averages over energy, so counts and shares are approximate.", "A shell's centre is the mean energy of the middle 80% of its filled states, over all its element's atoms, and its marks are the means around their 10% and 90% points. Its count includes its share of the bonds, so a formally empty shell has one too.", "In our tests against measurement (in arXiv:1505.05245 and arXiv:2007.11150), r²SCAN put the d states of Zn and Cd 1.6 to 3.2 eV too high.", "Energies are from the Fermi level, and states are counted down to −12 eV, or −17 for Sc 3d and Zn 3d. A shell may have gaps between its marks, so its centre is a mean and needn't be a level. Weight in a distant band can pull a mark far out, and the centre too.", "Densities of states are of both spins, and are converged to about 5%, except beside narrow peaks and in dips. Those at the Fermi level are averaged over about 0.1 eV, so beside a steep edge they take in its tail.", "The rest of the states lies in shells that aren't named, such as most elements' outer s, or in no orbital, as between the atoms. Most metals' empty p shells aren't projected on, so their neighbours' counts and shares take in part of that weight.", "The d shell of Sc is wide enough to take in part of the neighbours' states, so its weight in the filled states and at the Fermi level can be too high."], "caution": "The crystal's structure or ground state is in some doubt; see the notes after the results.", "values": {"filled_shells": {"Sc 3d": {"electrons_per_atom": 1.9, "centre_eV": -1.34, "lower_mark_eV": -3.7, "upper_mark_eV": -0.2}, "Pd 4d": {"electrons_per_atom": 9.2, "centre_eV": -3.94, "lower_mark_eV": -4.1, "upper_mark_eV": -3.5}, "Zn 3d": {"electrons_per_atom": 9.9, "centre_eV": -7.39, "lower_mark_eV": -7.5, "upper_mark_eV": -7.3}}, "states_at_the_fermi_level_per_eV_per_atom": 0.84, "mean_states_per_eV_per_atom_in_ranges_from_the_fermi_level": {"−1.5 to 0 eV": 0.83, "−0.3 to 0 eV": 0.77, "0 to 0.3 eV": 1.16, "0 to 1.5 eV": 1.44}, "shares_at_the_fermi_level_percent": {"Sc 3d": 79, "Pd 4d": 4, "the rest": 17}, "states_at_the_fermi_level_per_eV_per_atom_of_its_element": {"Sc 3d": 0.9, "Pd 4d": 0.37, "Zn 3d": 0.02}}, "structure": {"cell": {"a": 16.216, "b": 4.802, "c": 6.405, "beta": 110.37}, "sites": [["Sc", "4i", 0.0922, 0, 0.4485], ["Sc", "4i", 0.1653, 0, 0.9675], ["Sc", "4i", 0.3034, 0, 0.6975], ["Sc", "4i", 0.476, 0, 0.2207], ["Pd", "2a", 0, 0, 0], ["Zn", "4i", 0.3212, 0, 0.2977]], "relaxed_in": "r²SCAN", "starting_structure": "a calculated one from the Alexandria database"}, "ground_state": {"method": "r²SCAN", "program": "our DFT code", "energy_above_hull_meV_per_atom": 65, "magnetic_order": "ferromagnetic"}, "notes_on_the_results": {"notes": ["Within 1.5 eV of the Fermi level the density of states, per eV and atom and averaged over about 0.1 eV, is highest (1.77) at +0.85 eV. Within 1.5 eV of the Fermi level it is lowest (0.51) at −0.45 eV.", "The remaining notes are on the crystal's structure and ground state.", "DFT often gives a metal weak moments that the real one lacks, so this one's may not be real."]}, "run_times": {"this_property": ["Our DFT code, r²SCAN single point with density of states (11 atoms, 384 k-points, 2,156-point k-mesh for the density of states, spin-polarised): 2.7 min on 16 vCPUs (AMD EPYC)."]}}